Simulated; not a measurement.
{"formula": "La4IrGa3", "space_group": "Pmm2", "property": "orbital make-up of the electronic states", "method": {"name": "r²SCAN, with Löwdin's projections of the states", "program": "our DFT code", "known_error": "In our tests on 61 crystals, our DFT code and VASP agreed within 0.05 eV on a centre and 1 point on a share nine times in ten, but another choice of orbitals often changes a share by 10 to 60% of itself, and typically moves a centre by 0.1 eV, or by 0.3 for an early metal's d and 0.7 for a metal's p."}, "notes": ["Our DFT code projects the states on free atoms' orbitals, made orthogonal by Löwdin's method, and our own script averages over energy, so counts and shares are approximate.", "A shell's centre is the mean energy of the middle 80% of its filled states, over all its element's atoms, and its marks are the means around their 10% and 90% points. Its count includes its share of the bonds, so a formally empty shell has one too.", "Energies are from the Fermi level, and states are counted down to −12 eV, or −17 for La 5d, Ga 4s and Ga 4p. A shell may have gaps between its marks, so its centre is a mean and needn't be a level. Weight in a distant band can pull a mark far out, and the centre too.", "Densities of states are of both spins, and are converged to about 5%, except beside narrow peaks and in dips. Those at the Fermi level are averaged over about 0.1 eV, so beside a steep edge they take in its tail.", "The rest of the states lies in shells that aren't named, such as most elements' outer s, or in no orbital, as between the atoms. Most metals' empty p shells aren't projected on, so their neighbours' counts and shares take in part of that weight.", "The d shell of La is wide enough to take in part of the neighbours' states, so its weight in the filled states and at the Fermi level can be too high.", "The f shell of La is empty in the free atom, so its count is mixed in from other states, and its weight in the filled states and at the Fermi level depends much on the projection.", "These states are calculated without spin–orbit coupling, which would split Ir 5d."], "values": {"filled_shells": {"La 5d": {"electrons_per_atom": 2.1, "centre_eV": -1.71, "lower_mark_eV": -5.3, "upper_mark_eV": -0.2}, "La 4f": {"electrons_per_atom": 0.1, "centre_eV": -1.32, "lower_mark_eV": -3.7, "upper_mark_eV": -0.2}, "Ir 5d": {"electrons_per_atom": 8.0, "centre_eV": -2.48, "lower_mark_eV": -3.2, "upper_mark_eV": -1.5}, "Ga 4s": {"electrons_per_atom": 1.1, "centre_eV": -6.05, "lower_mark_eV": -7.4, "upper_mark_eV": -3.1}, "Ga 4p": {"electrons_per_atom": 2.1, "centre_eV": -1.64, "lower_mark_eV": -4.8, "upper_mark_eV": -0.3}}, "states_at_the_fermi_level_per_eV_per_atom": 0.93, "mean_states_per_eV_per_atom_in_ranges_from_the_fermi_level": {"−1.5 to 0 eV": 0.84, "−0.3 to 0 eV": 0.97, "0 to 0.3 eV": 0.8, "0 to 1.5 eV": 0.94}, "shares_at_the_fermi_level_percent": {"La 5d": 53, "Ga 4p": 26, "Ir 5d": 7, "La 4f": 6, "Ga 4s": 1, "the rest": 7}, "states_at_the_fermi_level_per_eV_per_atom_of_its_element": {"La 5d": 0.99, "La 4f": 0.11, "Ir 5d": 0.48, "Ga 4s": 0.023, "Ga 4p": 0.65}}, "structure": {"cell": {"a": 4.343, "b": 4.503, "c": 10.975}, "sites": [["La", "1a", 0, 0, 0], ["La", "1b", 0, 0.5, 0.4714], ["La", "1c", 0.5, 0, 0.7018], ["La", "1d", 0.5, 0.5, 0.2045], ["Ir", "1a", 0, 0, 0.2685], ["Ga", "1b", 0, 0.5, 0.7746], ["Ga", "1c", 0.5, 0, 0.4044], ["Ga", "1d", 0.5, 0.5, 0.9139]], "relaxed_in": "r²SCAN", "starting_structure": "a calculated one from the Alexandria database"}, "ground_state": {"method": "r²SCAN", "program": "our DFT code", "energy_above_hull_meV_per_atom": 37, "magnetic_order": "none"}, "notes_on_the_results": {"notes": ["Within 1.5 eV of the Fermi level the density of states, per eV and atom and averaged over about 0.1 eV, is highest (1.28) at +1.25 eV. Within 1.5 eV of the Fermi level it is lowest (0.62) at −0.90 eV."]}, "run_times": {"this_property": ["Our DFT code, r²SCAN single point with density of states (8 atoms, 256 k-points, 1,350-point k-mesh for the density of states): 50 s on 16 vCPUs (AMD EPYC)."]}}